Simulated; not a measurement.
{"formula": "BaCa3Ga2", "space_group": "Cmmm", "property": "magnetic ground state among collinear orders", "method": {"name": "r²SCAN", "program": "dft", "known_error": "On metals with no moment on V to Ni or in an f shell in our tests, it told rightly whether a magnet has a net moment or is an antiferromagnet in 4 of 7, gave moments to 7 of 18 that have no magnetic order, and made weak magnets' moments several times too large. Its competing phases and elements may have used any of our builds. Put on one zero, their energies agreed within 0.13 meV per atom in nine of ten, but about one magnetic run in fifty ended in another state."}, "notes": ["The moments are spins alone, and a site's is that within a sphere whose radius is about 0.4 of its atom's shortest bond."], "caution": "Some of these results are doubtful; see the notes after them.", "structure": {"cell": {"a": 8.347, "b": 12.425, "c": 4.227}, "sites": [["Ba", "2a", 0, 0, 0], ["Ca", "2c", 0.5, 0, 0.5], ["Ca", "4f", 0.25, 0.25, 0.5], ["Ga", "4i", 0, 0.3064, 0]], "relaxed_in": "r²SCAN", "starting_structure": "a calculated one from the Alexandria database"}, "values": {"magnetic_order": "antiferromagnetic", "kind_of_order_is_decided_in_this_method": true, "net_moment_μB_per_formula_unit": 0.0, "site_moments_μB": {"Ba": [0.11, -0.11], "Ga": [0.2, -0.2]}, "list_of_orders": [{"order": "parallel spins (0.3 μB on Ba and 0.1 μB on Ga)", "energy_meV_per_magnetic_atom": 0}, {"order": "another order (0.3 μB on Ba and no moment on Ga)", "energy_meV_per_magnetic_atom": 0.6}]}, "ground_state": {"method": "r²SCAN", "program": "dft", "energy_above_hull_meV_per_atom": 157}, "notes_on_the_results": {"notes": ["By their coarse meshes of k-points, the list's energies can be several meV off.", "The crystal's relaxation began in space group P6/mmm with 6 atoms in the primitive cell, and didn't keep that symmetry.", "Spins are parallel out to 4.23 Å, and opposed in all of the Ga–Ga pairs at 4.40 Å and in none at 4.81 Å. The spins form alternating (100) layers, 4.2 Å apart. In the usual hexagonal axes of the undistorted crystal, they are (110) layers. DFT often gives a metal weak moments that the real one lacks, so this one's may not be real.", "This is the lowest state found from 19 collinear starts. The list's distances and energies, per Ba or Ga atom, are from rougher runs with fewer k-points, on one structure from earlier in the search, far from the final one. With the two compared states relaxed and with the full k-points, this state lies 5.1 meV per Ba or Ga atom below parallel spins.", "Parallel spins gain 11.5 meV per Ba or Ga atom by a distortion that changes the crystal's symmetry, to which an opposed order led, and the comparison allows for that."]}}